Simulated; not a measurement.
{"formula": "CdTaO3F", "space_group": "P2_1/m", "property": "orbital make-up of the electronic states", "method": {"name": "r²SCAN, with Löwdin's projections of the states", "program": "our DFT code", "known_error": "In our tests on 61 crystals, our DFT code and VASP agreed within 0.05 eV on a centre and 1 point on a share nine times in ten, but another choice of orbitals often changes a share by 10 to 60% of itself, and typically moves a centre by 0.1 eV, or by 0.3 for an early metal's d and 0.7 for a metal's p."}, "notes": ["Our DFT code projects the states on free atoms' orbitals, made orthogonal by Löwdin's method, and our own script averages over energy, so counts and shares are approximate.", "A shell's centre is the mean energy of the middle 80% of its filled states, over all its element's atoms, and its marks are the means around their 10% and 90% points. Its count includes its share of the bonds, so a formally empty shell has one too.", "What a shell has below the lowest energy that is counted, as in the 2s bands of N, O and F, is left out, so its count can be short.", "In our tests against measurement (in arXiv:1505.05245 and arXiv:2007.11150), r²SCAN put the d states of Zn and Cd 1.6 to 3.2 eV too high.", "Energies are from the valence-band top, and states are counted down to −12 eV, or −17 for Cd 4d. A shell may have gaps between its marks, so its centre is a mean and needn't be a level. Weight in a distant band can pull a mark far out, and the centre too.", "The shares of the highest filled and the lowest empty state are means over any states that are degenerate with them. Those within 0.3 eV can differ, since a flatter band nearby can outweigh that state.", "These states are calculated without spin–orbit coupling, which would split Ta 5d.", "The remaining notes are on the crystal's structure and ground state.", "In a wide-gap oxide of Ti, V, Nb, Ta, Mo or W, the gap in r²SCAN is typically 0 to 15% below the measured edge of absorption, by our tests."], "caution": "Some of these results are doubtful; see the notes after them.", "structure": {"cell": {"a": 6.642, "b": 3.766, "c": 7.044, "beta": 110.05}, "sites": [["Cd", "2e", 0.1266, 0.25, 0.2092], ["Ta", "2e", 0.3468, 0.25, 0.7946], ["O", "2e", 0.1063, 0.25, 0.8841], ["O", "2e", 0.2121, 0.25, 0.5288], ["O", "2e", 0.5765, 0.25, 0.1323], ["F", "2e", 0.6474, 0.25, 0.7617]], "relaxed_in": "r²SCAN", "starting_structure": "a calculated one from the Open Quantum Materials Database"}, "values": {"filled_shells": {"Cd 4d": {"electrons_per_atom": 10.0, "centre_eV": -5.75, "lower_mark_eV": -6.2, "upper_mark_eV": -3.8}, "Ta 5d": {"electrons_per_atom": 2.4, "centre_eV": -3.18, "lower_mark_eV": -5.2, "upper_mark_eV": -1.1}, "O 2p": {"electrons_per_atom": 5.0, "centre_eV": -1.9, "lower_mark_eV": -4.8, "upper_mark_eV": -0.3}, "F 2p": {"electrons_per_atom": 5.7, "centre_eV": -3.2, "lower_mark_eV": -5.1, "upper_mark_eV": -1.4}}, "shares_within_0.3_eV_of_the_valence_band_top_percent": {"O 2p": 85, "Cd 4d": 7, "F 2p": 4, "Ta 5d": 1, "the rest": 2}, "shares_within_0.3_eV_of_the_conduction_band_bottom_percent": {"O 2p": 7, "Ta 5d": 5, "F 2p": 1, "Cd 4d": 1, "the rest": 87}, "shares_of_the_highest_filled_state_percent": {"O 2p": 88, "Cd 4d": 8, "F 2p": 2, "the rest": 2}, "shares_of_the_lowest_empty_state_percent": {"O 2p": 7, "Ta 5d": 2, "Cd 4d": 1, "the rest": 91}}, "ground_state": {"method": "r²SCAN", "program": "our DFT code", "energy_above_hull_meV_per_atom": 24, "magnetic_order": "none"}, "notes_on_the_results": {"notes": ["The rest of the states lies in shells that aren't named, such as most elements' outer s, or in no orbital, as between the atoms. At the conduction-band bottom it is so large that the named shells are a poor description. Most metals' empty p shells aren't projected on, so their neighbours' counts and shares take in part of that weight.", "The remaining notes are on the crystal's structure and ground state.", "The crystal's relaxation began in space group P-1 with 12 atoms in the primitive cell, and ended within 0.03 Å of the higher symmetry of space group P2_1/m."]}, "run_times": {"this_property": ["Our DFT code, r²SCAN single point with density of states (12 atoms, 112 k-points, 1,215-point k-mesh for the density of states): 33 s on 16 vCPUs (AMD EPYC)."]}}